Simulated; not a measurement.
{"formula": "CuGeO3", "space_group": "P2_1/c", "property": "magnetic ground state among collinear orders", "method": {"name": "r²SCAN", "program": "dft", "known_error": "On insulators without a U in our tests, it told rightly whether a magnet has a net moment or is an antiferromagnet in 124 of 135, missed measured ordered moments by 0.4 μB on average, and gave an order to 9 of 22 that really have none."}, "notes": ["The moments are spins alone, and a site's is that within a sphere whose radius is about 0.4 of its atom's shortest bond.", "A label such as Cu1 counts that element's sites, in the structure's order.", "A real form can lie above another if it is made at high pressure or temperature. DFT can also misrank two forms, as r²SCAN puts rutile above anatase, and hcp Co above bcc."], "caution": "Some of these results are doubtful; see the notes after them.", "structure": {"cell": {"a": 4.856, "b": 6.756, "c": 6.237, "beta": 93.56}, "sites": [["Cu", "2a", 0, 0, 0], ["Cu", "2c", 0, 0, 0.5], ["Ge", "4e", 0.4966, 0.2026, 0.253], ["O", "4e", 0.151, 0.1155, 0.2536], ["O", "4e", 0.3279, 0.6976, 0.5008], ["O", "4e", 0.343, 0.0447, 0.6841]], "relaxed_in": "r²SCAN", "starting_structure": "a calculated one from the Materials Project"}, "values": {"magnetic_order": "antiferromagnetic", "kind_of_order_is_decided_in_this_method": false, "net_moment_μB_per_formula_unit": 0.0, "site_moments_μB": {"Cu1": [0.66, -0.66], "Cu2": [0.67, -0.67], "O2": [0.07, -0.07], "O3": [0.07, -0.07]}, "list_of_orders": [{"order": "the ground state's order (spins opposed in all of the Cu1–Cu2 pairs at 3.12 Å, all at 3.38 Å and all of the Cu1–Cu1 pairs at 4.86 Å)", "energy_meV_per_magnetic_atom": -1.4}, {"order": "spins opposed in all of the Cu1–Cu2 pairs at 3.12 Å, all at 3.38 Å and none of the Cu1–Cu1 pairs at 4.86 Å", "energy_meV_per_magnetic_atom": -1.0}, {"order": "spins opposed in all of the Cu1–Cu2 pairs at 3.12 Å, half at 3.38 Å and all of the Cu1–Cu1 pairs at 4.86 Å", "energy_meV_per_magnetic_atom": -0.8}, {"order": "parallel spins", "energy_meV_per_magnetic_atom": 0}]}, "ground_state": {"method": "r²SCAN", "program": "dft", "energy_above_hull_meV_per_atom": 80}, "notes_on_the_results": {"notes": ["By their coarse meshes of k-points, the list's energies can be several meV off.", "Another structure of this formula, a measured one (COD 1539510) in space group Pmma, lies 44 meV per atom below the crystal.", "The magnetic order is undecided, since the lowest states are too close to rank with confidence. One of them has a net moment of 0.5 μB per formula unit, and the values are for another. Spins are opposed in all of the Cu1–Cu2 pairs at 3.12 Å and in all at 3.38 Å.", "This is the lowest state found from 21 collinear starts. The list's distances and energies, per Cu, are from rougher runs with fewer k-points, on the structure relaxed from parallel spins. With the full k-points, and relaxed only where that promised a gain, this state lies 1.4 meV per Cu below parallel spins. In the rougher runs, an opposed order at +0.2 meV per Cu has a gap in r²SCAN that is 0.19 eV wider than parallel spins'. The list leaves out further states, from −0.7 up.", "Without a U, the gap in r²SCAN of a compound with moments on an open d shell can be several times too narrow."]}}